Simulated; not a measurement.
{"formula": "Rb3Ag2PdCl9", "space_group": "P-3m1", "property": "orbital make-up of the electronic states", "method": {"name": "r²SCAN+rVV10, with Löwdin's projections of the states", "program": "our DFT code", "known_error": "In our tests on 61 crystals, our DFT code and VASP agreed within 0.05 eV on a centre and 1 point on a share nine times in ten, but another choice of orbitals often changes a share by 10 to 60% of itself, and typically moves a centre by 0.1 eV, or by 0.3 for an early metal's d and 0.7 for a metal's p."}, "notes": ["Our DFT code projects the states on free atoms' orbitals, made orthogonal by Löwdin's method, and our own script averages over energy, so counts and shares are approximate.", "A shell's centre is the mean energy of the middle 80% of its filled states, over all its element's atoms, and its marks are the means around their 10% and 90% points. Its count includes its share of the bonds, so a formally empty shell has one too.", "Energies are from the Fermi level, and states are counted down to −12 eV, or −17 for Rb 4p and Cl 3p. A shell may have gaps between its marks, so its centre is a mean and needn't be a level. Weight in a distant band can pull a mark far out, and the centre too.", "Densities of states are of both spins, and are converged to about 5%, except beside narrow peaks and in dips. Those at the Fermi level are averaged over about 0.1 eV, so beside a steep edge they take in its tail.", "The empty d shell of Rb isn't projected on, though those of Ca, Sr and Ba are. So the other atoms' figures take in part of that weight, and can read up to about a fifth higher than they would beside one of those three.", "The rest of the states lies in shells that aren't named, such as most elements' outer s, or in no orbital, as between the atoms. Most metals' empty p shells aren't projected on, so their neighbours' counts and shares take in part of that weight.", "These states are calculated without spin–orbit coupling, which would split Rb 4p.", "The remaining notes are on the crystal's structure and ground state.", "r²SCAN+rVV10 puts Cu's and Ag's filled d levels too high, so such a compound's gap is typically 1 to 2 eV too narrow, and can close."], "structure": {"cell": {"a": 7.112, "c": 8.658}, "sites": [["Rb", "1a", 0, 0, 0], ["Rb", "2d", "1/3", "2/3", 0.3205], ["Ag", "2d", "1/3", "2/3", 0.8268], ["Pd", "1b", 0, 0, 0.5], ["Cl", "3e", 0.5, 0, 0], ["Cl", "6i", 0.16, 0.84, 0.6581]], "relaxed_in": "r²SCAN+rVV10", "starting_structure": "a calculated one from the Alexandria database"}, "values": {"filled_shells": {"Rb 4p": {"electrons_per_atom": 6.0, "centre_eV": -9.72, "lower_mark_eV": -9.8, "upper_mark_eV": -9.6}, "Ag 4d": {"electrons_per_atom": 9.6, "centre_eV": -3.26, "lower_mark_eV": -4.9, "upper_mark_eV": -1.5}, "Pd 4d": {"electrons_per_atom": 8.5, "centre_eV": -3.36, "lower_mark_eV": -5.5, "upper_mark_eV": -1.4}, "Cl 3p": {"electrons_per_atom": 5.5, "centre_eV": -2.69, "lower_mark_eV": -5.0, "upper_mark_eV": -1.4}}, "states_at_the_fermi_level_per_eV_per_atom": 0.17, "mean_states_per_eV_per_atom_in_ranges_from_the_fermi_level": {"−1.5 to 0 eV": 0.49, "−0.3 to 0 eV": 0.25, "0 to 0.3 eV": 0.15, "0 to 1.5 eV": 0.18}, "shares_at_the_fermi_level_percent": {"Cl 3p": 55, "Ag 4d": 24, "Pd 4d": 16, "the rest": 6}, "states_at_the_fermi_level_per_eV_per_atom_of_its_element": {"Ag 4d": 0.31, "Pd 4d": 0.41, "Cl 3p": 0.16}}, "ground_state": {"method": "r²SCAN+rVV10", "program": "our DFT code", "energy_above_hull_meV_per_atom": 0, "magnetic_order": "none"}, "notes_on_the_results": {"notes": ["Within 1.5 eV of the Fermi level the density of states, per eV and atom and averaged over about 0.1 eV, is highest (2.30) at −1.45 eV. It stays above half of that from −2.43 to −1.32 eV, which reaches beyond those 1.5 eV. Within 1.5 eV of the Fermi level it is lowest (0.002) at the upper end of that range."]}, "run_times": {"this_property": ["Our DFT code, r²SCAN+rVV10 single point with density of states (15 atoms, 144 k-points, 968-point k-mesh for the density of states): 41 s on 16 vCPUs (Intel Xeon)."]}}